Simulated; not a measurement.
{"step": "Ru(cymene)(tmm)* → Ru(cyclo[C(CH(CH3)2)CHCHC(CH2)CHCH])(tmm)* + H*", "abbreviations": {"tmm": "trimethylenemethane, C4H6", "cymene": "p-cymene, C10H14"}, "face": "Ru(0001)", "about": "Part of a network of reactions for the thermal atomic layer deposition of Ru on itself. The slab was cut from the crystal at rev-vdW-DF2's lattice (a = 2.711, c = 4.276 Å), and is 6.4 Å thick, with its lowest 50% of atoms held. In rev-vdW-DF2's tests of this slab with Cl, CO and an adatom, a finer k-mesh than the energies' moved an energy of adsorption by up to 0.01 eV (0.5%), a wider cell (where the site was the same) by 0.01 eV (0.6%), and more held layers by 0.07 eV (3.3%), where the percentages are of those energies' mean size.", "method": "Plane-wave PAW DFT in our DFT code. rev-vdW-DF2 made the structures and vibrations, from starts that learned potentials proposed, and r²SCAN+rVV10, optB88-vdW and RPBE are single points on those structures. optB88-vdW is close kin to rev-vdW-DF2, so their agreement shows little, and RPBE has no dispersion, so it binds large fragments too weakly. A star marks what is adsorbed. Each fragment is alone in its cell on a clean face, where a film that grows is crowded and rough. Energies are electronic, with no zero-point energy unless they say so. The slab is Ru100, with its lowest 50 atoms held, in a cell of 1.59 nm² by 25 Å, with a dipole correction. Its k-mesh is 2×2 shifted for structures and 3×3 shifted for energies, which are extrapolated from a Gaussian smearing of 0.2 eV. Each energy had a search for lower electronic states. rev-vdW-DF2's also tested for a magnet, and the other methods have spin only where it found one. Wavenumbers are with the slab held still, so by the reduced mass the stretch of a bond to one of its atoms is too low, by up to about half where that atom is much the lighter. Reactants and products are each at their lowest found, and apart, from runs that aren't among those timed here. For a metal complex that any cycle doses, a whole silane, H2, O2, O3 and N2O, that is only among the forms in which it lands from the gas. Free molecules and solids were relaxed in rev-vdW-DF2 too, in cells and meshes of their own, and each method has one cutoff for them and the slab. Atoms count as bonded within 1.22 times the sum of their covalent radii plus 0.1 Å, and hollows of different stacking aren't told apart.", "search": "The learned potential PET-MAD began 18 scans and 40 guesses with the bonds half made, and refined the lowest, which it also tried at 24 other places. Another learned potential climbed from 32 copies of the lowest tops. DFT tried 4 of the lowest paths, and a lower one may exist. Moves between sites and conformers are taken to be faster than the step. One calculator jumped between all these structures, which is the likely cause of any warning on its trajectory's energy.", "known_errors": ["Against 15 barriers of small molecules on Ru, Rh, Ir and NiAl, derived from measurements (three are those of functionals that match molecular beams, one of them RPBE), the mean absolute error was 0.41 eV (46% of the mean size) in rev-vdW-DF2, 0.50 (55%) in r²SCAN+rVV10, 0.35 (39%) in optB88-vdW and 0.16 (18%) in RPBE. On average rev-vdW-DF2 put the 7 from the gas 0.56 eV (77%) too low, the 5 splittings on the surface 0.29 eV (31%) too low and the 3 recombinations 0.28 eV (22%) too high. In rev-vdW-DF2, 29 differences between them of over 0.2 eV (0.87 on average) were 58% off, and 86% had the right sign. So rev-vdW-DF2 missed our pass mark (0.2 eV and 25%, with differences under 50% off and 85% right in sign). RPBE met it. Trends between faces are barely tested. No measured case had a halogen, a precursor or a large ligand, or was on Mo or a silicide.", "In all 26 whole reactions that were checked against tabulated enthalpies (of metal halides, carbonyls and RuO₄), all four methods put the way from the gaseous precursor to the film too far uphill, by a mean 1.6 to 1.9 eV a molecule (47% to 57% of the mean size). Their spread doesn't show this error, and how it's shared among the steps is unknown.", "A random 162 steps were searched again on PET-MAD alone, about three times as hard and from another seed. In rev-vdW-DF2 its top was over 0.1 eV lower (about 14% of a typical barrier) in 24, and that much higher in 11. Only 10 of the lower ones were converged saddles that lead to the products, and those were at most 0.5 eV lower.", "As a test of the program alone, VASP made r²SCAN+rVV10 single points on the same structures for 1099 steps of smaller fragments without spin. Its barriers differed from our DFT code's by a mean 0.004 eV (0.6% of their mean size), and by at most 0.03."], "outcome": "The top is a saddle that was converged on DFT's forces, with a negative curvature along its mode. DFT relaxations from its two sides gave the structures before and after it. Those could stop at 0.05 eV/Å, so either may be a shelf and no true minimum.", "top_above_the_reactants_eV": {"rev-vdW-DF2": 0.33, "r²SCAN+rVV10": 0.34, "optB88-vdW": 0.41, "RPBE": 0.38, "range": "0.08 eV, 22% of their mean size (0.08 eV without RPBE)"}, "top_above_the_free_molecule_eV": {"rev-vdW-DF2": -1.46, "r²SCAN+rVV10": -1.94, "optB88-vdW": -1.32, "RPBE": 1.42, "range": "3.36 eV, 219% of their mean size (0.62 eV without RPBE)", "signs": "differ, but only by RPBE's"}, "reaction_energy_eV": {"rev-vdW-DF2": -3.26, "r²SCAN+rVV10": -3.6, "optB88-vdW": -2.93, "RPBE": -2.26, "range": "1.34 eV, 44% of their mean size (0.67 eV without RPBE)", "signs": "agree"}, "rates": {"about": "By transition-state theory, at kT/h over the highest in free energy of the top and the two sides, with no tunnelling, diffusion or count of equivalent paths. Where two fragments meet, a constant is per site, and is to be multiplied by both coverages. The adsorbate's atoms vibrate harmonically on a rigid slab, with imaginary modes and those under 50 cm⁻¹ raised to that, which understates the entropy of what is loosely bound.", "°C": [200, 300, 400], "forward": {"rev-vdW-DF2_zero_point_change_to_the_top_eV": -0.12, "rev-vdW-DF2_prefactor_over_the_top_at_300_°C_per_s": "8.7e+12", "log10_rate_constant_per_s": {"rev-vdW-DF2": [10.6, 11.1, 11.4], "r²SCAN+rVV10": [10.6, 11.0, 11.4], "optB88-vdW": [9.8, 10.4, 10.8], "RPBE": [10.1, 10.7, 11.0], "range": [0.8, 0.7, 0.6], "range_without_RPBE": [0.8, 0.7, 0.6]}}, "backward": {"rev-vdW-DF2_zero_point_change_to_the_top_eV": 0.14, "rev-vdW-DF2_prefactor_over_the_top_at_300_°C_per_s": "9.3e+13", "log10_rate_constant_per_s": {"rev-vdW-DF2": [-25.9, -18.9, -14.0], "r²SCAN+rVV10": [-29.7, -22.0, -16.6], "optB88-vdW": [-23.3, -16.7, -12.1], "RPBE": [-15.8, -10.6, -6.9], "range": [13.9, 11.4, 9.7], "range_without_RPBE": [6.4, 5.3, 4.5]}}, "from_the_gas": {"about": "Of an ideal gas that is trapped at every collision, and then either leaves or takes this step, on 15 sites a nm².", "collisions_per_site_and_s_at_10_Pa": [4700.0, 4300.0, 4000.0], "log10_chance_per_collision": {"rev-vdW-DF2": [0.0, 0.0, 0.0], "r²SCAN+rVV10": [0.0, 0.0, 0.0], "optB88-vdW": [0.0, 0.0, 0.0], "RPBE": [-18.9, -16.5, -14.8], "range": [18.9, 16.5, 14.8], "range_without_RPBE": [0.0, 0.0, 0.0]}}}, "in_rev-vdW-DF2": {"apart": {"Ru(cymene)(tmm)*": "C to 1 Ru (×3); H to 1 Ru", "Ru(cyclo[C(CH(CH3)2)CHCHC(CH2)CHCH])(tmm)*": "Ru to 4 Ru; C to 1 Ru (×8); C to 2 Ru (×2)", "H*": "H to 3 Ru"}, "along_the_path": {"before": {"eV_against_the_top_on_the_structures_mesh": -0.18, "parting_C12–H15_Å": 1.14, "bonded": "H to 1 Ru; C to 1 Ru (×3)"}, "top": {"eV_against_the_top_on_the_structures_mesh": 0.0, "parting_C12–H15_Å": 1.42, "bonded": "C to 1 Ru (×4); H to 1 Ru"}, "after": {"eV_against_the_top_on_the_structures_mesh": -0.68, "parting_C12–H15_Å": 2.37, "bonded": "C to 1 Ru (×4); H to 3 Ru"}}, "at_the_top": {"bonds_to_the_slab_Å": {"C12–Ru(s)": [2.33], "H15–Ru(s)": [1.7], "C17–Ru(s)": [2.25], "C21–Ru(s)": [2.42], "C34–Ru(s)": [2.24]}, "own_bonds_Å": {"Ru1–C2": 2.18, "Ru1–C5": 2.03, "C2–C5": 1.44, "Ru1–C6": 2.17, "C5–C6": 1.44, "Ru1–C9": 2.17, "C5–C9": 1.44, "Ru1–C16": 2.27, "C12–C16": 1.48, "Ru1–C17": 2.3, "C16–C17": 1.47, "Ru1–C19": 2.23, "C17–C19": 1.46, "Ru1–C21": 2.33, "C19–C21": 1.46, "C21–C22": 1.54, "C22–C24": 1.53, "C22–C28": 1.52, "Ru1–C32": 2.24, "C21–C32": 1.45, "Ru1–C34": 2.31, "C16–C34": 1.47, "C32–C34": 1.46}, "bader_charge_e": -0.16, "bader_charges_e": {"Ru1": 0.67, "C2": -0.13, "C5": -0.07, "C6": -0.14, "C9": -0.14, "C12": -0.1, "C16": -0.09, "C17": -0.19, "C19": -0.14, "C21": -0.14, "C22": 0.07, "C24": 0.03, "C28": 0.01, "C32": -0.13, "C34": -0.18}, "work_function_eV": {"clean": 5.29, "with_it": 4.15}, "d_band_centre_of_the_bonded_atoms_when_clean_eV": -1.46, "largest_move_of_a_slab_atom_Å": 0.09, "wavenumbers_cm-1": "811i 39 49 53 67 78 92 95 106 134 145 156 169 182 231 241 260 285 300 328 342 361 370 377 386 419 422 428 453 465 488 535 576 590 649 729 737 749 755 759 764 788 832 845 854 861 879 884 886 908 932 936 942 975 994 1009 1010 1012 1066 1090 1098 1111 1118 1155 1172 1199 1227 1244 1280 1289 1333 1333 1345 1353 1364 1382 1397 1408 1416 1422 1441 1445 1447 1449 1455 1795 2512 2841 2954 2961 2965 3014 3018 3028 3030 3032 3034 3041 3047 3051 3058 3076 3114 3115 3128", "structure_Å": "Ru1 0.00 0.00 4.09; C2 -0.89 0.94 5.85; H3 -0.76 2.03 5.86; H4 -1.88 0.58 6.13; C5 0.26 0.11 6.10; C6 0.04 -1.29 5.83; H7 -0.92 -1.73 6.10; H8 0.89 -1.97 5.87; C9 1.48 0.63 5.55; H10 1.66 1.70 5.57; H11 2.37 0.00 5.56; C12 2.53 1.21 2.40; H13 2.46 2.18 2.90; H14 3.23 0.55 2.94; H15 3.56 1.55 1.49; C16 1.21 0.57 2.26; C17 1.06 -0.89 2.25; H18 1.92 -1.50 2.55; C19 -0.27 -1.47 2.43; H20 -0.32 -2.55 2.62; C21 -1.50 -0.69 2.45; C22 -2.85 -1.29 2.88; H23 -3.53 -1.25 1.98; C24 -3.60 -0.49 3.95; H25 -4.62 -0.90 4.05; H26 -3.70 0.58 3.70; H27 -3.10 -0.58 4.93; C28 -2.77 -2.76 3.27; H29 -2.12 -2.90 4.15; H30 -2.37 -3.39 2.45; H31 -3.77 -3.14 3.51; C32 -1.30 0.75 2.43; H33 -2.16 1.41 2.60; C34 -0.01 1.38 2.24; H35 0.08 2.44 2.51; Ru(s) 2.63 1.37 0.08; Ru(s) 1.26 -1.01 0.01; Ru(s) -1.46 -0.98 0.05; Ru(s) -0.12 1.41 0.01"}}, "notes": ["Ru(cymene)(tmm)* is taken as it lands from the gas, with no full bond from its Ru to the slab. A form with one may be much lower, and may be the one in which it lands on another face.", "Whatever has over nine atoms other than H is in a wider cell than the rest. Each energy is taken against its own cell's clean slab.", "In RPBE the reactant lies above the free molecule at this structure, so that method's rates here mean little."], "doubts": ["Some of these results are doubtful; see the notes after them."], "notes_on_the_results": {"doubts": ["Ru(cyclo[C(CH(CH3)2)CHCHC(CH2)CHCH])(tmm)* has a ring that lies on the slab, and holds its Ru by only one carbon, so it's well on the way to splitting."]}, "run_times": ["a search for a fragment's poses with the learned potential PET-MAD (135 atoms): 1,266 s on 16 vCPUs (AMD EPYC).", "a search for a step's saddles with the learned potential PET-MAD (135 atoms): 866 s on 16 vCPUs (AMD EPYC).", "rev-vdW-DF2 search for a saddle and its ends in our DFT code, with the learned potential PET-MAD choosing the steps, 2 runs (135 atoms): 1,218 to 2,651 s each on 16 vCPUs (AMD EPYC).", "rev-vdW-DF2 relaxation of a slab in our DFT code (100 atoms): 82 s on 16 vCPUs (AMD EPYC).", "rev-vdW-DF2 single point on a slab in our DFT code, with a search for lower electronic states, 2 runs (100 atoms): 47 to 779 s each on 16 vCPUs (AMD EPYC).", "r²SCAN+rVV10 single point on a slab in our DFT code, with a search for lower electronic states, 2 runs (100 to 135 atoms): 266 to 536 s each on 16 vCPUs (AMD EPYC).", "optB88-vdW single point on a slab in our DFT code, with a search for lower electronic states, 2 runs (100 to 135 atoms): 78 to 141 s each on 16 vCPUs (AMD EPYC).", "RPBE single point on a slab in our DFT code, with a search for lower electronic states, 2 runs (100 to 135 atoms): 54 to 167 s each on 16 vCPUs (AMD EPYC).", "searches for saddles and their ends with a learned potential, and not DFT (135 atoms): 21 s on one shared H100.", "a run of our DFT code that needed more memory (135 atoms): 1,127 s on 16 vCPUs (AMD EPYC).", "rev-vdW-DF2 single point on a slab in our DFT code, with a search for lower electronic states (135 atoms): 510 s on 32 vCPUs (AMD EPYC).", "rev-vdW-DF2 force constants of an adsorbate by finite differences in our DFT code, 6 runs (135 atoms): 1,380 to 1,903 s each on 16 vCPUs (AMD EPYC, Intel Xeon)."]}